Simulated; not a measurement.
{"formula": "Pd3AuAl4", "space_group": "R3", "property": "optical response and colour of a metal", "method": {"name": "r²SCAN", "program": "dft", "known_error": "In our tests on 21 metals, its reflectance near 633 nm missed the measured one by 4 percentage points in the median, but by 19 to 28 in copper, TiN and AuAl₂, and in an earlier test by 38 in VN."}, "notes": ["The spectrum is that of independent particles, without local fields or spin–orbit coupling. The free electrons' damping isn't calculated, but taken as 0.1 eV. The transitions between bands are smeared by 0.1 eV, and their lifetimes, which would smooth peaks and dips, are left out.", "A reflectance is a flat surface's at normal incidence, and the colour is that of its mirror reflection in daylight. They and ε are means over polarisations. The film is free-standing and has that mean ε, and the sunlight is AM1.5G. The sphere is far smaller than the wavelength, and a value for a range is a mean over photon energy. The dip is the lowest clear local minimum from 390 to 750 nm, and its place is only rough.", "The lowest plasmon is taken as the first energy at which ε₁ rises through zero with an ε₂ under 2, or under 5 if that zero is sharp. The strongest peak of energy loss can lie far higher. Over 8 eV ε₁ often grazes zero, so the plasmon can be many eV wide, and another zero could have counted. Its energy hasn't been tested against measurement."], "structure": {"cell": {"a": 6.941, "c": 8.51}, "sites": [["Pd", "9b", 0.0337, 0.7645, 0], ["Au", "3a", 0, 0, 0.5344], ["Al", "3a", 0, 0, 0.2231], ["Al", "9b", 0.0996, 0.3996, 0.4402]], "relaxed_in": "r²SCAN", "starting_structure": "a guess, made by putting other elements into another crystal's structure, and relaxing or resizing it with learned potentials"}, "values": {"unscreened_plasma_energy_of_free_electrons_eV": 4.84, "least_unscreened_plasma_energy_over_polarisations_eV": 4.72, "polarisation_of_plasmon_and_onset": "none, as they are those of the mean ε", "lowest_plasmon_eV": 18.04, "interband_onset_eV": null, "reflectance_percent": {"450 nm": 54, "550 nm": 46, "633 nm": 49, "650 nm": 50}, "permittivity_at_633_nm": {"ε1": 1.9, "ε2": 17}, "dip_in_reflectance": {"wavelength_nm": 560, "reflectance_percent": 46}, "interband_ε2": {"0.5 eV": 3.5, "0.75 eV": 18, "1 eV": 29, "1.25 eV": 30, "1.5 eV": 26, "2 eV": 16, "3 eV": 18, "5 eV": 6.4}, "colour_CIELAB": {"L*": 75, "a*": 1, "b*": -6, "C*": 6}, "sunlight_absorbed_by_an_opaque_piece_percent": 44, "daylight_through_a_10_nm_film_percent": 25, "width_of_hyperbolic_range_eV": 0.0, "absorption_of_a_small_sphere_in_water_um2_per_um3": {"400 to 700 nm": 13, "700 to 1350 nm": 5.1}, "mean_interband_ε2_from_800_to_2500_nm": 23}, "ground_state": {"method": "r²SCAN", "program": "dft", "energy_above_hull_meV_per_atom": 0, "magnetic_order": "none"}, "notes_on_the_results": {"notes": ["The free electrons' plasma energy is 4.84 eV (4.9 across c and 4.7 along c). The mean ε₁ first rises through zero at 0.77 eV, but with an ε₂ of 24 that is too damped to count as a plasmon. The lowest zero that is sharp, or has little loss, is the plasmon at 18.04 eV.", "Up to 8 eV, the mean ε₂ of the transitions between bands has local peaks of 31 at 1.2 eV and 22 at 2.5 eV. It is already over 1 at 0.3 eV, the lowest energy that is looked at, so no onset is given. A clear window, in which it stays under 1 just above the plasmon, is looked for only where the plasmon lies under 5 eV.", "Between 0.5 and 5 eV, a small sphere of it in water absorbs with its most prominent peak at 2.02 eV, where its cross-section for each volume is 12 μm² per μm³ and ε is 2.1 + 16i for the polarisation that absorbs most. By 5 eV that cross-section has risen further, to 77. The sphere's plasmon needs ε₁ near −3.5 and a small ε₂.", "From 1.33 eV to 1.90 eV, ε₁ is negative for one polarisation and positive for another, and that is the widest of several such stretches. But to count as hyperbolic it has to be larger in size than ε₂ in both, and no such range is 0.05 eV wide. Within that stretch it comes nearest at 1.60 eV, where ε is −4.5 + 25i across c and 4.5 + 24i along c."]}, "run_times": {"this_property": ["r²SCAN single point with independent-particle optics (8 atoms, 500 k-points, 96 bands, k·p interpolation between the k-points): 71 s on 4 vCPUs (AMD EPYC)."]}}